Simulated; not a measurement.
{"material": "amorphous SiO₂/largely crystalline HfO₂ with an oxide layer of 50% Ba and 50% Sr", "family": "dipole layers between amorphous silica and largely crystalline hafnia", "design": {"dopant": "Ba", "codopant": "Sr", "share": 50}, "added_cations_1e14_per_cm2": {"Ba": 3.63, "Sr": 3.63}, "method": "Learned potentials made this structure. NEP89 quenched the two films, and PET-MAD relaxed them, and then, with every mass set to 25 u, melted the middle of the stack at 5000 K, held it at 3200 K for 4.5 ps, cooled it to 1400 K in 9 ps and then to 100 K, and relaxed it. r²SCAN at 500 eV (PAW, Γ point, dipole correction) then relaxed it for up to 12 steps, towards 0.12 eV/Å. Atoms tagged 0 stayed where the potentials put them, and those tagged 2 moved as one body. The undoped stacks' and crystalline oxides' values were calculated beforehand in the DFT code, with the same PAW files. A threshold shift is the vacuum step of a blank, which is the same stack with a layer of HfO₂, less this stack's.", "check_against_measurements": "This method missed its check: for six elements, differences between mean shifts were 0.32 V off, where 0.25 was allowed and predicting no change gives 0.44. That supports a large change's direction, and not its size. The other quantities are unchecked. No measured shift was compared for Ba. Measured with Sr alone, in other stacks: the most negative of five caps of unknown dose (Kirsch et al., Applied Physics Letters, 2008), whose shifts were 0.25 to 0.6 V in size (Sivasubramani et al., VLSI Symposium 2007).", "limits": "There is no silicon channel, gate metal or fixed charge, and the layer was put at the interface by hand. The potentials have no explicit long-range electrostatics. PET-MAD's energies favour large dipoles more than r²SCAN's do, so it probably exaggerates differences between layers. The slab's free faces can set its gap. The melt's height is fixed by an assumed volume for each oxide, which the added thickness mostly repeats.", "note": "This is one small glass. Its step scatters from glass to glass by 0.6 to 1.2 V, depending on the layer, so only the mean of many is a prediction. A state's shares are as the DFT code divides it among the atoms, and another division would give other shares.", "zero_of_the_shifts": "The blank only adds HfO₂ to HfO₂, which should shift nothing, yet its vacuum step lies 0.26 ± 0.05 V from that of the stack with no layer, for an unknown cause. So the zero of these shifts is unsure by about that much, and those from the blank were mostly more negative than the measured ones.", "threshold_shift_of_all_cells_V": {"mean": -1.174, "standard_error": 0.09, "cells": 127, "mean_from_the_stack_with_no_layer": -0.912}, "r2SCAN": {"vacuum_step_hafnia_less_silica_eV": 0.543, "slab_gap_eV": 3.925, "highest_filled_state_shares": {"O": 0.95, "Si": 0.05, "Hf": 0.0, "Sr": 0.0, "Ba": 0.0}, "lowest_empty_state_shares": {"O": 0.65, "Si": 0.19, "Hf": 0.01, "Sr": 0.08, "Ba": 0.07}, "threshold_shift_V": -0.997, "largest_force_left_eV_per_angstrom": 0.106, "dopants": {"Ba": {"effective_coordination_number": 5.71, "oxygen_bond_angstrom": 2.73, "share_of_its_oxygens_on_Si": 0.85, "share_of_its_oxygens_on_Hf": 0.3}, "Sr": {"effective_coordination_number": 4.69, "oxygen_bond_angstrom": 2.525, "share_of_its_oxygens_on_Si": 0.84, "share_of_its_oxygens_on_Hf": 0.32}}, "Si_O_Si_bridges": 39, "oxygens_on_one_Si": 18, "O_O_bonds": 0}, "structure_from_the_learned_potentials": {"cell_angstrom": [10.5, 10.5, 30.0], "elements": "O O Si Si Si O O O Si O O Si O O Si O Si O Si Si O O O O O Si O Si O O O O Si O Si Si O O Si O O O O Si O O O O O O Si O O Si O O O O O O Si O Si O Si Si O O O Si Si O O O O O O O Hf O O Hf O Hf O Hf Hf O Hf O Hf Hf O O Hf O O O Hf O O O O O O Hf O O Hf O O Hf O O Hf O Hf O Hf O Hf Hf Hf O Hf O Hf O O O Hf O O O O O O O O O Hf O O Hf O Sr O Ba Sr O Ba Ba O O O Sr Ba Sr O O", "tags": "1110001110011001101110100001111000000010001001111010111100111110101110002211112111212211122112112221222112211121111121111221221112121211221111121111111111111111", "positions_angstrom": [[5.34, 0.068, 16.189], [10.019, 1.543, 9.782], [0.485, 8.76, 14.27], [5.177, 0.056, 7.101], [10.236, 8.836, 7.486], [8.065, 0.122, 8.8], [5.382, 4.113, 10.777], [2.938, 10.31, 17.397], [6.515, 1.495, 12.416], [1.141, 4.42, 7.88], [4.697, 5.555, 5.92], [1.153, 5.582, 14.288], [5.328, 1.277, 13.422], [2.021, 5.082, 5.515], [1.091, 3.98, 6.314], [4.737, 7.506, 14.318], [6.927, 10.415, 16.651], [6.965, 6.523, 7.063], [9.465, 0.094, 9.721], [4.599, 3.94, 9.4], [1.16, 6.266, 9.671], [5.476, 10.496, 8.664], [7.924, 6.841, 9.479], [4.266, 1.364, 6.701], [8.49, 2.088, 7.071], [3.159, 6.142, 6.046], [2.283, 10.496, 5.73], [5.178, 0.15, 10.25], [0.625, 7.144, 13.866], [1.977, 2.482, 10.725], [3.303, 4.875, 9.562], [9.384, 10.019, 6.691], [2.674, 8.983, 6.244], [4.204, 9.258, 6.821], [2.622, 1.268, 6.714], [8.585, 3.684, 6.727], [8.774, 4.814, 7.908], [2.877, 6.382, 7.633], [2.786, 1.638, 9.69], [6.706, 0.15, 6.494], [2.934, 7.616, 5.362], [1.292, 8.655, 7.075], [1.528, 9.651, 13.454], [8.154, 0.487, 7.222], [1.854, 2.555, 6.135], [9.545, 9.918, 11.247], [4.107, 2.476, 9.073], [7.193, 8.795, 16.758], [7.148, 5.69, 11.681], [9.471, 7.399, 7.294], [6.172, 4.484, 12.119], [7.084, 4.106, 6.136], [7.74, 8.202, 11.897], [3.878, 0.821, 16.553], [5.377, 9.317, 11.085], [5.134, 5.046, 13.247], [10.009, 3.853, 5.881], [5.543, 4.683, 8.284], [2.794, 5.726, 14.273], [9.69, 6.424, 11.487], [8.225, 6.813, 11.151], [6.974, 3.132, 12.621], [4.034, 6.377, 13.411], [2.164, 1.002, 8.273], [8.535, 9.534, 12.442], [2.068, 5.464, 8.696], [0.449, 5.428, 15.773], [3.553, 0.397, 10.455], [7.69, 0.382, 12.742], [8.352, 6.4, 7.926], [6.032, 5.204, 6.81], [10.206, 9.215, 9.067], [9.377, 3.299, 22.994], [1.871, 10.16, 22.375], [1.705, 10.164, 19.444], [0.812, 5.455, 18.922], [7.249, 0.364, 18.205], [4.273, 1.968, 17.671], [3.314, 8.56, 22.823], [0.473, 8.896, 15.883], [6.759, 1.876, 22.0], [0.054, 10.34, 20.622], [9.955, 8.644, 24.638], [5.936, 3.729, 21.729], [1.902, 1.565, 24.3], [3.082, 1.523, 22.637], [9.15, 1.719, 17.538], [5.0, 5.669, 21.824], [7.147, 4.5, 18.715], [4.131, 3.342, 22.789], [8.688, 1.381, 22.789], [3.037, 1.166, 19.27], [0.58, 7.938, 20.018], [6.812, 4.716, 23.534], [5.841, 10.445, 21.741], [2.812, 4.587, 16.944], [9.768, 6.994, 22.752], [7.214, 7.706, 24.565], [5.939, 6.58, 23.613], [2.282, 7.594, 18.027], [9.882, 10.135, 22.498], [1.506, 3.516, 22.5], [1.982, 8.611, 24.453], [9.685, 1.598, 21.027], [6.118, 9.247, 20.079], [0.628, 6.886, 24.213], [1.725, 6.775, 22.515], [1.897, 1.748, 20.913], [9.581, 6.445, 19.594], [2.603, 4.904, 20.667], [1.894, 4.991, 24.523], [7.927, 9.075, 18.916], [10.231, 2.989, 18.782], [5.638, 4.885, 17.423], [0.903, 4.125, 17.309], [8.809, 9.095, 20.667], [8.721, 5.203, 22.754], [7.621, 2.97, 17.633], [3.957, 4.381, 18.564], [4.32, 6.316, 19.208], [2.272, 6.838, 19.933], [3.025, 5.136, 22.814], [0.514, 3.348, 24.194], [3.512, 8.103, 20.863], [8.384, 8.503, 23.16], [9.897, 1.383, 24.481], [0.935, 8.986, 17.913], [10.029, 5.065, 21.068], [5.397, 3.609, 19.784], [7.381, 10.296, 23.157], [5.641, 7.268, 20.588], [9.918, 5.174, 24.534], [0.109, 2.457, 16.294], [5.398, 8.351, 22.376], [7.371, 6.926, 22.073], [7.276, 7.005, 19.319], [3.943, 6.727, 23.875], [4.309, 10.484, 23.061], [4.375, 1.017, 20.739], [7.554, 4.543, 20.809], [0.862, 3.554, 20.449], [9.818, 10.487, 18.559], [9.569, 7.97, 18.075], [0.689, 10.233, 24.087], [3.269, 1.403, 15.21], [1.243, 1.967, 14.121], [0.741, 4.324, 13.39], [5.006, 7.26, 9.86], [8.964, 7.017, 16.04], [3.555, 7.013, 12.006], [4.581, 7.578, 16.828], [10.414, 3.878, 10.762], [8.84, 5.392, 18.028], [9.418, 9.087, 13.754], [7.971, 0.868, 15.874], [4.085, 9.689, 13.225], [5.731, 3.041, 15.428], [1.024, 7.918, 11.265], [6.111, 1.355, 10.842], [2.263, 3.055, 18.859]]}, "structure_after_r2SCAN": {"cell_angstrom": [10.5, 10.5, 30.0], "elements": "O O Si Si Si O O O Si O O Si O O Si O Si O Si Si O O O O O Si O Si O O O O Si O Si Si O O Si O O O O Si O O O O O O Si O O Si O O O O O O Si O Si O Si Si O O O Si Si O O O O O O O Hf O O Hf O Hf O Hf Hf O Hf O Hf Hf O O Hf O O O Hf O O O O O O Hf O O Hf O O Hf O O Hf O Hf O Hf O Hf Hf Hf O Hf O Hf O O O Hf O O O O O O O O O Hf O O Hf O Sr O Ba Sr O Ba Ba O O O Sr Ba Sr O O", "tags": "1110001110011001101110100001111000000010001001111010111100111110101110002211112111212211122112112221222112211121111121111221221112121211221111121111111111111111", "positions_angstrom": [[5.087, -0.196, 16.012], [10.058, 1.538, 9.697], [0.32, 8.622, 14.208], [5.177, 0.056, 7.101], [10.236, 8.836, 7.486], [8.065, 0.122, 8.8], [5.378, 4.108, 10.753], [2.699, 10.035, 17.262], [6.449, 1.495, 12.37], [1.141, 4.42, 7.88], [4.697, 5.555, 5.92], [1.017, 5.466, 14.232], [5.224, 1.268, 13.321], [2.021, 5.082, 5.515], [1.091, 3.98, 6.314], [4.573, 7.46, 14.226], [6.673, 10.135, 16.493], [6.965, 6.523, 7.063], [9.473, 0.102, 9.699], [4.584, 3.947, 9.39], [1.126, 6.273, 9.63], [5.476, 10.496, 8.664], [7.896, 6.806, 9.461], [4.266, 1.364, 6.701], [8.49, 2.088, 7.071], [3.159, 6.142, 6.046], [2.283, 10.496, 5.73], [5.128, 0.151, 10.25], [0.476, 7.013, 13.813], [1.965, 2.528, 10.695], [3.294, 4.883, 9.564], [9.384, 10.019, 6.691], [2.674, 8.983, 6.244], [4.204, 9.258, 6.821], [2.622, 1.268, 6.714], [8.585, 3.684, 6.727], [8.774, 4.814, 7.908], [2.877, 6.382, 7.633], [2.767, 1.669, 9.672], [6.706, 0.15, 6.494], [2.934, 7.616, 5.362], [1.292, 8.655, 7.075], [1.39, 9.5, 13.405], [8.154, 0.487, 7.222], [1.854, 2.555, 6.135], [9.501, 9.974, 11.229], [4.083, 2.496, 9.035], [6.931, 8.518, 16.601], [7.08, 5.712, 11.718], [9.471, 7.399, 7.294], [6.11, 4.477, 12.123], [7.084, 4.106, 6.136], [7.665, 8.228, 11.747], [3.632, 0.55, 16.426], [5.287, 9.335, 11.119], [5.031, 5.008, 13.217], [10.009, 3.853, 5.881], [5.543, 4.683, 8.284], [2.659, 5.659, 14.241], [9.631, 6.403, 11.47], [8.173, 6.797, 11.126], [6.92, 3.122, 12.604], [3.888, 6.305, 13.352], [2.164, 1.002, 8.273], [8.449, 9.531, 12.368], [2.068, 5.464, 8.696], [0.251, 5.239, 15.67], [3.513, 0.421, 10.425], [7.62, 0.384, 12.689], [8.352, 6.4, 7.926], [6.032, 5.204, 6.81], [10.206, 9.215, 9.067], [9.052, 2.986, 22.845], [1.546, 9.847, 22.226], [1.42, 9.898, 19.302], [0.509, 5.187, 18.776], [6.944, 0.085, 18.054], [4.002, 1.704, 17.532], [2.988, 8.247, 22.674], [0.234, 8.735, 15.805], [6.441, 1.56, 21.839], [-0.24, 10.043, 20.495], [9.63, 8.33, 24.489], [5.613, 3.41, 21.595], [1.576, 1.252, 24.151], [2.757, 1.21, 22.488], [8.878, 1.446, 17.414], [4.677, 5.361, 21.676], [6.861, 4.22, 18.599], [3.805, 3.029, 22.641], [8.363, 1.067, 22.64], [2.745, 0.883, 19.13], [0.295, 7.672, 19.872], [6.487, 4.403, 23.385], [5.515, 10.134, 21.607], [2.542, 4.262, 16.782], [9.442, 6.68, 22.604], [6.889, 7.393, 24.416], [5.614, 6.267, 23.464], [1.992, 7.313, 17.888], [9.557, 9.822, 22.35], [1.181, 3.202, 22.351], [1.657, 8.298, 24.305], [9.369, 1.292, 20.883], [5.814, 8.941, 19.93], [0.303, 6.573, 24.064], [1.4, 6.462, 22.366], [1.585, 1.451, 20.754], [9.292, 6.176, 19.449], [2.294, 4.594, 20.502], [1.569, 4.677, 24.374], [7.61, 8.78, 18.778], [9.909, 2.718, 18.641], [5.35, 4.627, 17.314], [0.627, 3.856, 17.19], [8.511, 8.763, 20.513], [8.396, 4.89, 22.606], [7.336, 2.7, 17.489], [3.657, 4.085, 18.44], [4.003, 6.024, 19.08], [1.978, 6.539, 19.786], [2.7, 4.823, 22.665], [0.188, 3.035, 24.045], [3.192, 7.82, 20.715], [8.059, 8.19, 23.011], [9.572, 1.07, 24.333], [0.646, 8.709, 17.823], [9.706, 4.764, 20.905], [5.081, 3.302, 19.642], [7.056, 9.983, 23.009], [5.334, 6.96, 20.453], [9.593, 4.861, 24.386], [-0.19, 2.221, 16.141], [5.073, 8.038, 22.227], [7.043, 6.619, 21.922], [6.967, 6.704, 19.168], [3.618, 6.413, 23.726], [3.984, 10.171, 22.912], [4.063, 0.718, 20.605], [7.228, 4.235, 20.681], [0.546, 3.26, 20.311], [9.515, 10.202, 18.433], [9.28, 7.681, 17.932], [0.364, 9.92, 23.939], [3.054, 1.109, 15.054], [1.046, 1.835, 14.031], [0.65, 4.234, 13.275], [4.983, 7.25, 9.933], [8.712, 6.758, 15.909], [3.412, 6.885, 11.923], [4.303, 7.287, 16.742], [10.388, 3.896, 10.72], [8.54, 5.114, 17.874], [9.284, 8.996, 13.657], [7.711, 0.594, 15.723], [3.976, 9.697, 13.328], [5.538, 2.808, 15.415], [1.009, 7.882, 11.274], [6.082, 1.36, 10.789], [1.938, 2.762, 18.697]]}, "run_times": ["melt and quench of 2 cells with the learned potential PET-MAD, 64 runs (160 atoms): 2,020 to 5,320 s each on 4 vCPUs (AMD EPYC, Intel Xeon).", "r²SCAN relaxation, 127 runs (160 atoms): 115 to 1,219 s each on 16 vCPUs (AMD EPYC, Intel Xeon).", "HSE06 single point, 4 runs (160 atoms): 393 to 486 s each on 16 vCPUs (AMD EPYC)."]}